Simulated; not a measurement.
{"formula": "Cs3Ce2TbS6", "space_group": "C2/m", "property": "magnetic ground state among collinear orders", "method": {"name": "r²SCAN+rVV10", "program": "our DFT code", "known_error": "On compounds of Ce, Yb and the actinides in our tests, it told rightly whether a magnet has a net moment or is an antiferromagnet in 29 of 41, and gave moments to 30 of 43 that have no magnetic order. Its competing phases and elements may have used any of our builds. Put on one zero, their energies agreed within 0.13 meV per atom in nine of ten, but about one magnetic run in fifty ended in another state."}, "notes": ["The moments are spins alone, and a site's is that within a sphere whose radius is about 0.4 of its atom's shortest bond.", "Tb is calculated as trivalent, with its 4f electrons held in the core, so their moment and levels are left out. Its PAW file is pslibrary's, regenerated with an added f projector that was set by agreement with VASP.", "r²SCAN leaves the 4f electron of trivalent Ce at the Fermi level, which can make an insulator a metal. A partly filled 4f shell has several states in r²SCAN, and a calculation can end in one that is up to 0.1 eV per atom above the lowest.", "Beside the open 4f shell of trivalent Ce, Eu or Yb, the gap in r²SCAN+rVV10 usually opens at the 4f levels, and was 4 to 8 times too narrow in our tests on five oxides.", "The moment on Ce is the spin alone, without the orbital moment, which opposes the spin and is usually larger."], "caution": "Some of these results are doubtful; see the notes after them.", "values": {"magnetic_order_without_the_4f_moments_of_Tb": "antiferromagnetic", "kind_of_order_is_decided_in_this_method": false, "net_moment_without_the_4f_moments_of_Tb_μB_per_formula_unit": 0.0, "site_moments_without_the_4f_moments_of_Tb_μB": {"Ce": [1.0, -1.0]}, "list_of_orders": [{"order": "the ground state's order (spins opposed in all of the Ce–Ce pairs at 4.20 Å and none at 8.38 Å)", "energy_meV_per_magnetic_atom": -0.1}, {"order": "spins opposed in all of the Ce–Ce pairs at 4.20 Å and all at 8.38 Å", "energy_meV_per_magnetic_atom": -0.1}, {"order": "parallel spins", "energy_meV_per_magnetic_atom": 0}, {"order": "spins opposed in none of the Ce–Ce pairs at 4.20 Å and all at 8.38 Å", "energy_meV_per_magnetic_atom": 0.0}]}, "structure": {"cell": {"a": 7.269, "b": 12.59, "c": 8.38, "beta": 106.8}, "sites": [["Cs", "2a", 0, 0, 0], ["Cs", "4g", 0, 0.3323, 0], ["Ce", "4h", 0, 0.1666, 0.5], ["Tb", "2d", 0, 0.5, 0.5], ["S", "4i", 0.238, 0, 0.6866], ["S", "8j", 0.2241, 0.3379, 0.686]], "relaxed_in": "r²SCAN+rVV10", "starting_structure": "a calculated one from the Alexandria database"}, "ground_state": {"method": "r²SCAN+rVV10", "program": "our DFT code", "energy_above_hull_meV_per_atom": 5}, "notes_on_the_results": {"notes": ["By their coarse meshes of k-points, the list's energies can be several meV off.", "The magnetic order is undecided, since the lowest states are too close to rank with confidence. One of them has a net moment of 2.0 μB per formula unit, and the values are for another. Spins are opposed in all of the Ce–Ce pairs at 4.20 Å. The spins form alternating (010) layers, 2.1 to 4.2 Å apart.", "This is the lowest state found from 13 collinear starts. The list's distances and energies, per Ce, are from rougher runs with fewer k-points, on the structure relaxed from parallel spins. With the full k-points, and relaxed only where that promised a gain, this state lies 0.1 meV per Ce below parallel spins. Relaxing this order promised next to no gain, so its structure is the one to which the parallel start relaxed. The gap depends on the order: in r²SCAN+rVV10 and on the same k-points, another state, with a net moment of 2.0 μB per formula unit, has a gap that is 0.09 eV narrower. The list leaves out further states, from 0.0 up."]}}